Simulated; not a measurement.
{"formula": "Ta5VRh2", "space_group": "P-4m2", "property": "Bader charges", "method": {"name": "r²SCAN, with Bader's analysis of the density", "program": "our DFT code", "known_error": "In our tests on over 100 crystals, our DFT code's and VASP's mean charges of an element differed by 0.01 e in the median, and by about 0.3 e at most, in perchlorates, where our DFT code's match a calculation with all the electrons."}, "notes": ["Sites are numbered by element in the order of the structure's list, and are given only where an element's atoms differ by 0.05 e or more.", "A Bader charge is not an oxidation state: in a salt it's usually smaller, and in an alloy it also counts how the atoms share the space.", "Our own script averages the atoms' charges, and gives any maximum of the density on a bond between two like atoms of a non-metal or metalloid to those atoms.", "Electrons between the atoms, as in an electride, count as an atom's unless the density has a maximum there.", "The values leave out spin–orbit coupling."], "structure": {"cell": {"a": 5.106, "c": 5.034}, "sites": [["Ta", "1a", 0, 0, 0], ["Ta", "4k", 0.2496, 0.5, 0.2528], ["V", "1d", 0, 0, 0.5], ["Rh", "2g", 0, 0.5, 0.7502]], "relaxed_in": "r²SCAN", "starting_structure": "a calculated one from the Open Quantum Materials Database"}, "values": {"mean_charges_e": {"Ta": 0.6, "V": 0.74, "Rh": -1.86}, "charges_of_unlike_sites_e": {"Ta1": 0.56, "Ta2": 0.61}, "mean_basin_volumes_Å3": {"Ta": 15.7, "V": 11.5, "Rh": 20.7}}, "ground_state": {"method": "r²SCAN", "program": "our DFT code", "energy_above_hull_meV_per_atom": 26, "magnetic_order": "none"}, "run_times": {"this_property": ["Our DFT code, r²SCAN single point with Bader charges (8 atoms, 686 k-points): 52 s on 4 vCPUs (AMD EPYC)."]}}